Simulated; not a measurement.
{"formula": "Li3Ba2NbN4", "space_group": "C2/c", "property": "dielectric response", "method": {"name": "r²SCAN perturbation theory, at 0 K", "program": "dft", "known_error": "In our tests against measurements, in r²SCAN, electronic permittivities over 5, in transition metals' compounds, were typically 16% too high (12 crystals), and static ones under 20 in those compounds were 13% off (10, mostly measured at room temperature)."}, "notes": ["The indices and the reflectance, at normal incidence, hold well below the gap and above the vibrations, and the polarisability is by Clausius and Mossotti's relation. A single permittivity is a mean over directions, and the single index and the reflectance follow from the mean electronic permittivity. The principal indices are listed lowest first, and the birefringence is their spread.", "Tensors have x along a and y in the plane of a and b, and a Born tensor is that of the atom at its site's listed position, with a row for each direction of the field. An element's sites are numbered in the structure's order.", "The listed frequencies are harmonic, at Γ and transverse, with each degenerate set given once. Stability away from Γ wasn't calculated.", "The remaining notes are on the crystal's structure and ground state.", "The gap in r²SCAN is typically 20 to 30% too narrow, by our tests."], "values": {"static_permittivity": 18.2, "electronic_permittivity": 5.52, "ionic_permittivity": 12.7, "refractive_index": 2.35, "principal_refractive_indices": [2.33, 2.344, 2.377], "birefringence": 0.047, "reflectance_below_the_gap": 0.162, "electronic_polarisability_Å3_per_formula_unit": 22.1, "static_permittivity_tensor": [[18.1, 0, 2.7], [0, 19.2, 0], [2.7, 0, 17.4]], "electronic_permittivity_tensor": [[5.46, 0, -0.03], [0, 5.65, 0], [-0.03, 0, 5.47]], "born_charges_e": [{"site": "Li1", "mean": 0.84, "tensor": [[0.59, 0, -0.1], [0, 1.44, 0], [-0.13, 0, 0.5]]}, {"site": "Li2", "mean": 1.14, "tensor": [[1.11, -0.07, 0.04], [-0.11, 1.14, -0.17], [0.06, -0.16, 1.16]]}, {"site": "Ba", "mean": 2.57, "tensor": [[2.55, -0.01, 0.15], [-0.05, 2.46, -0.13], [0.1, -0.25, 2.69]]}, {"site": "Nb", "mean": 2.81, "tensor": [[2.82, 0, -0.24], [0, 2.97, 0], [-0.29, 0, 2.64]]}, {"site": "N1", "mean": -2.8, "tensor": [[-2.92, 1.16, 0.47], [1.06, -3.05, -0.59], [0.48, -0.77, -2.43]]}, {"site": "N2", "mean": -2.73, "tensor": [[-2.44, 0.46, -0.49], [0.62, -2.75, 0.91], [-0.44, 0.62, -3.01]]}], "infrared_active_frequencies_cm-1": [48, 84, 87, 100, 124, 129, 134, 165, 232, 246, 249, 294, 311, 315, 338, 389, 402, 405, 439, 445, 459, 501, 507, 636, 639, 667, 811], "permittivity_that_each_adds": [1.4, 0.06, 0.43, 1.43, 1.16, 1.98, 2.24, 0.01, 0.14, 0.04, 0.59, 0.07, 0.06, 0.42, 0.49, 0.06, 0.11, 0.05, 0.4, 0.0, 0.05, 0.01, 0.02, 0.48, 0.55, 0.42, 0.01], "other_optical_frequencies_cm-1": [55, 58, 74, 79, 94, 101, 108, 131, 152, 167, 193, 211, 251, 263, 293, 313, 347, 354, 358, 376, 411, 450, 492, 493, 533, 535, 653, 655, 756, 811], "highest_polar_longitudinal_frequency_cm-1": 816}, "structure": {"cell": {"a": 11.245, "b": 5.653, "c": 11.049, "beta": 118.75}, "sites": [["Li", "4e", 0, 0.1145, 0.25], ["Li", "8f", 0.1777, 0.2077, 0.544], ["Ba", "8f", 0.1518, 0.2821, 0.1113], ["Nb", "4e", 0, 0.6357, 0.25], ["N", "8f", 0.0777, 0.1611, 0.6624], ["N", "8f", 0.1376, 0.4282, 0.3873]], "relaxed_in": "r²SCAN", "starting_structure": "a calculated one from the Materials Project"}, "ground_state": {"method": "r²SCAN", "program": "dft", "energy_above_hull_meV_per_atom": 4, "magnetic_order": "none"}, "notes_on_the_results": {"notes": ["Of the 12.7 that the ions add to the mean permittivity, 2.24 comes from the vibration at 134 cm⁻¹ (kinetic energy 34% Ba, 34% N and 26% Nb), 1.98 from that at 129 cm⁻¹ (34% Ba, 28% N, 21% Nb and 17% Li) and 1.43 from that at 100 cm⁻¹ (70% Ba and 18% Nb). The lowest vibration that adds 0.1 or more is at 48 cm⁻¹ (50% N, 24% Ba and 24% Li), and adds 1.40. The polar vibrations' mean frequency, weighted by what each adds and taken over inverse squares, is 105 cm⁻¹.", "The lowest optical vibration's kinetic energy is 50% N, 24% Ba and 24% Li, and the highest one's 99% N.", "The structure's symmetry forbids piezoelectricity."]}, "run_times": {"this_property": ["r²SCAN DFPT Γ-point phonons, permittivity and Born charges with their ground state (20 atoms, 64 k-points, further k-points of its own for the field's response): 54 s on 16 vCPUs (AMD EPYC)."]}}